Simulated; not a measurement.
{"formula": "Ba3WN4", "space_group": "Pmn2_1", "property": "band gap", "method": {"name": "HSE06, without phonons or spin–orbit coupling, but for the values that name the coupling", "program": "dft", "known_error": "In our tests on 150 semiconductors to which it gave 1 to 4 eV, HSE06 missed the measured gap by 0.3 eV on average, and was up to about 1 eV too narrow in ionic ones."}, "notes": ["The change that spin–orbit coupling makes to the gap is from HSE06 made self-consistent with it.", "Coordinates of k are in the reciprocal axes of the conventional cell."], "structure": {"cell": {"a": 8.183, "b": 7.237, "c": 6.039}, "sites": [["Ba", "2a", 0, 0.1345, 0], ["Ba", "4b", 0.2407, 0.325, 0.4982], ["W", "2a", 0, 0.8176, 0.4702], ["N", "2a", 0, 0.07, 0.5475], ["N", "2a", 0, 0.8111, 0.1608], ["N", "4b", 0.1936, 0.6962, 0.5581]], "relaxed_in": "r²SCAN", "starting_structure": "a calculated one from the Alexandria database"}, "values": {"band_gap_eV": 2.54, "gap_type": "indirect", "valence_top_at": "zone-boundary point k = (0, 0.5, 0)", "conduction_bottom_at": "Γ", "least_direct_gap_eV": 2.69, "least_direct_gap_at": "zone-boundary point k = (0, 0.5, 0)", "band_gap_with_spin_orbit_eV": 2.53, "least_direct_gap_with_spin_orbit_eV": 2.68}, "ground_state": {"method": "r²SCAN", "program": "dft", "energy_above_hull_meV_per_atom": 84, "band_gap_eV": 1.89, "band_gap_with_spin_orbit_eV": 1.89, "magnetic_order": "none"}, "notes_on_the_results": {"notes": ["The remaining notes are on the crystal's structure and ground state.", "The crystal lies 84 meV per atom above another structure of this formula, one from the Materials Project in space group Pbca."]}, "run_times": {"this_property": ["HSE06 single point with band energies (16 atoms, 36 k-points, bands at 6 k-points): 42 s on 16 vCPUs (Intel Xeon).", "HSE06 single point (16 atoms, 12 k-points): 11 s on 16 vCPUs (Intel Xeon).", "HSE06+SOC single point (16 atoms, 12 k-points): 56 s on 16 vCPUs (Intel Xeon).", "Together these used 29 vCPU-minutes."]}}